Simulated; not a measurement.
{"formula": "NbMnFe", "space_group": "Imma", "property": "magnetic moments under pressure", "method": {"name": "r²SCAN, from cells of slightly less and more volume with the shape and atoms relaxed, at 0 K", "program": "dft", "known_error": "In our tests of r²SCAN on three strongly magnetic metals, the net moment's fall with pressure was within 12% of the measured one in two of them, but three times too small in YFe₂, and in 29 crystals whose d ln m/d ln V was 1 or more, another meta-GGA found no magnetic order in half, and typically differed by a factor of two in the rest."}, "notes": ["r²SCAN can give V, Cr or Mn moments that are too large, or that the real metal lacks, and may then make it far too soft. In one test, on ten metals in which a third or more of the atoms were of those elements and had at least 1 μB, three bulk moduli were 24 to 43% below the measured ones, and the rest within 18%.", "The remaining notes are on the crystal's structure and ground state.", "r²SCAN puts the magnetic metals Cr, Fe and Co too low in energy beside many of their compounds, so one that has been made can seem unstable, most of all where that element is among its competing phases.", "r²SCAN can give a metal moments that are too large, or that the real one lacks, and can choose the wrong order."], "caution": "The crystal's structure or ground state is in some doubt; see the notes after the results.", "structure": {"cell": {"a": 4.894, "b": 4.855, "c": 6.971}, "sites": [["Nb", "4e", 0, 0.25, 0.6235], ["Mn", "4c", 0.25, 0.25, 0.25], ["Fe", "4a", 0, 0, 0]], "relaxed_in": "r²SCAN", "starting_structure": "a calculated one from the Alexandria database"}, "values": {"log_moment_slope_with_log_volume": 1.93, "hydrostatic_bulk_modulus_GPa": 147}, "ground_state": {"method": "r²SCAN", "program": "dft", "energy_above_hull_meV_per_atom": 40, "magnetic_order": "antiferromagnetic"}, "notes_on_the_results": {"notes": ["With 2% less and more volume (steps of 0.02 in ln V), and the shape and atoms relaxed, in the same magnetic order, the pressure changes by +3.05 and −2.81 GPa, which is a bulk modulus of 147 GPa. Each 1% of volume changes a by 0.34%, b by 0.32% and c by 0.34%.", "The integral of the spin density's size, which is 1.86 μB per atom, changes by −3.97% when squeezed and by +3.75% when stretched, so d ln m/d ln V is 1.93.", "The remaining notes are on the crystal's structure and ground state.", "A non-collinear magnetic order, of which none was calculated, is likely to be lower.", "In its magnetic order, a distortion strains the crystal by up to 0.3% and shifts atoms by up to 0.05 Å, which is averaged out in the structure that is given."]}, "run_times": {"this_property": ["r²SCAN relaxation in a fixed cell, 7 runs (12 atoms, 500 k-points, spin-polarised): from 35 s (2 steps) to 78 s (5 steps) on 16 vCPUs (AMD EPYC), summing to 7.1 min."]}}